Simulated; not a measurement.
{"formula": "Rb2(SH)I", "space_group": "P2_1/m", "property": "refractive index and optical absorption", "method": {"name": "r²SCAN+rVV10 by independent particles, moved to HSE06's gap, without excitons, local fields, phonons or spin–orbit coupling", "program": "dft", "known_error": "In our tests on 54 crystals with direct gaps over 1.2 eV, it missed the refractive index measured below the gap by 3% on average, while Abbe numbers were about a quarter too high, and absorption near the edge was often only half the measured."}, "notes": ["If p, d or f levels of I form a band edge, spin–orbit coupling mixes them, which can shrink the spread between polarisations.", "The remaining notes are on the crystal's structure and ground state.", "The gap in r²SCAN+rVV10 is typically 20 to 30% too narrow, by our tests."], "caution": "Some of these results are doubtful; see the notes after them.", "values": {"refractive_index_at_long_wavelengths": 1.7, "electronic_permittivity": 2.87, "refractive_index_at_589_nm": 1.73, "refractive_index_at_589_nm_by_polarisation": {"at 29° from c": 1.72, "along b": 1.73, "at 20° from a": 1.74}, "birefringence_at_long_wavelengths": 0.007, "birefringence_at_589_nm": 0.011, "abbe_number": 28, "onset_of_direct_absorption_at_1_per_μm_eV": 4.6, "onset_above_band_gap_eV": 0.07, "onset_of_direct_absorption_at_10_per_μm_eV": 5.41, "direct_absorption_at_589_nm_per_μm": 0, "efficiency_of_an_ideal_solar_cell_0.5_μm_thick_by_direct_absorption_percent": 0.0}, "structure": {"cell": {"a": 7.11, "b": 5.168, "c": 9.53, "beta": 99.32}, "sites": [["Rb", "2e", 0.2142, 0.25, 0.3559], ["Rb", "2e", 0.2658, 0.25, 0.9039], ["H", "2e", 0.6347, 0.25, 0.7576], ["S", "2e", 0.7684, 0.25, 0.8752], ["I", "2e", 0.7171, 0.25, 0.3675]], "relaxed_in": "r²SCAN+rVV10", "starting_structure": "a calculated one, made by putting other elements into a structure from the Materials Project or the Crystallography Open Database and relaxing it with the learned potential PET-OMat"}, "ground_state": {"method": "r²SCAN+rVV10", "program": "dft", "energy_above_hull_meV_per_atom": 13, "magnetic_order": "none"}, "notes_on_the_results": {"notes": ["Every transition is moved up by 0.62 eV, which makes the least direct gap 4.53 eV, as in HSE06. That is also its band gap.", "The transition across r²SCAN+rVV10's least direct gap, at Γ, is allowed: its Kane energy 2|p|²/m is 1.68 eV, as a mean over polarisations. Another strong transition lies only 0.07 eV higher, and isn't counted.", "Some polarisation reaches 1 per μm at 4.55 eV, and at 5.15 eV all of them do, a spread of 0.60 eV. The first polarisation lies along b and the last at 45° from c, 90° apart.", "Up to 12 eV, the mean ε₂, smoothed by 0.1 eV, has peaks of 3.9 at 6.8 eV and 5.0 at 9.3 eV.", "Spin–orbit coupling, which is left out, narrows the least direct gap by 0.10 eV, and may move the onsets by as much.", "The onsets share the error of HSE06's gap. In our tests on crystals other than halides to which it gave 4 to 6 eV, HSE06 missed 14 measured band gaps by 0.4 eV on average, nearly always too narrow, and 28 edges of absorption by as much, either way.", "The remaining notes are on the crystal's structure and ground state.", "The crystal's relaxation moved far from the starting structure."]}, "run_times": {"this_property": ["HSE06 single point with band energies (10 atoms, 18 k-points, bands at 6 k-points): 18 s on 16 vCPUs (Intel Xeon).", "r²SCAN+rVV10 single point with independent-particle optics (10 atoms, 48 k-points, 102 bands, k·p interpolation between the k-points): 53 s on 4 vCPUs (Intel Xeon).", "r²SCAN+rVV10 single point with independent-particle optics (10 atoms, 48 k-points, 1 k-point for the optics, 28 empty bands): 56 s on 4 vCPUs (Intel Xeon).", "Together these used 12 vCPU-minutes."]}}